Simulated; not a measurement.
{"formula": "Er2Cu(SO4)2(TeO3)2", "space_group": "P-1", "property": "lattice thermal conductivity", "of": {"temperature_K": 600}, "method": {"name": "the phonons' Boltzmann equation with three-phonon, four-phonon and isotope scattering but none by spins, and wave-like tunnelling between branches, on forces from r²SCAN", "program": "Our DFT code, phono3py 4.13 and FourPhonon 1.3, with our own scripts for the force constants", "known_error": "In our test of r²SCAN near 300 K on 7 crystals with such strongly damped phonons, it was typically a factor of 1.4 from the measured value, and mostly too low. None of those was a metal or a magnet, or held hydrogen."}, "notes": ["The conductivity is a mean over directions, for the perfect lattice as it is at 0 K, whether or not that survives to this temperature.", "The force constants were fitted to the forces in 70 randomly displaced supercells, with Born charges found by perturbation theory in our DFT code with PBEsol+U, on the crystal as relaxed in that, with a U of 7 eV on Cu.", "The forces are those of the antiferromagnetic state that was calculated, at 0 K. Heat that the spins carry is left out, and so is their scattering of phonons. That scattering would lower the lattice's part, above all where the spins are disordered. In our test at 300 K, MnF₂, MnO and MnTe, and NiO and Fe₂O₃ with a U, came out at 0.7 to 1.4 times their measured conductivities, but Cr₂O₃ at 3.4 times.", "The strongest bonds set the cubic forces' share, which says little of a loosely held atom.", "The carriers' medians are weighted by the heat that each mode carries, and that of the free path needn't be the product of the other two. These medians follow whichever modes still carry the heat, so more scattering can raise them.", "Branches are counted from the lowest at each wavevector.", "The phonons' mesh has 315 wavevectors, and a listed mode's share of the heat is that of all its equivalent wavevectors together. The modes nearest Γ also stand for the longer waves that the mesh misses, so their shares, and those of the lowest frequencies, depend on the mesh. The four-phonon rates are sampled at random, so the lifetime and share of a mode that is scattered mostly that way can be far off.", "Tunnelling between branches is in the conductivity, and is left out of the shares of the heat and of the medians.", "The 4f levels of Er, which scatter phonons and hold heat in a real crystal, are left out.", "An element's sites are numbered in the order in which the structure lists them.", "The heat capacity and the diffusivity too are the vibrations' alone.", "Wavevectors q are in the reciprocal axes of the conventional cell.", "Our tests of these vibrations against measurement had no crystal with a partly filled 4f shell in the core.", "The values leave out spin–orbit coupling.", "The remaining notes are on the crystal's structure and ground state.", "Er is calculated as trivalent, with its 4f electrons held in the core, so their moment and levels are left out. Its PAW file is pslibrary's, regenerated with an added f projector that was set by agreement with VASP.", "The ground state's values with spin–orbit coupling are our DFT code's without it, plus the changes that VASP finds in r²SCAN, since our DFT code can't add it with our PAW files that hold 4f electrons in the core.", "r²SCAN can choose the wrong magnetic order, or give one to a crystal that really has none."], "caution": "Some of these results are doubtful; see the notes after them.", "values": {"conductivity_W_per_m_K": 1.3, "conductivity_by_axis_W_per_m_K": {"a": 1.5, "b": 1.1, "c": 1.1}, "principal_conductivities_W_per_m_K": [0.94, 1.3, 1.6], "isotopically_pure_conductivity_W_per_m_K": 1.3, "conductivity_in_100_nm_grains_W_per_m_K": 1.2, "conductivity_by_axis_within_one_100_nm_grain_W_per_m_K": {"a": 1.4, "b": 0.99, "c": 1.0}, "frequency_below_which_heat_is_carried_in_100_nm_grains_cm-1": {"50%": 50, "90%": 439}, "percent_of_heat_by_the_lowest_three_branches_in_100_nm_grains": 68, "lattice_thermal_diffusivity_mm2_per_s": 0.46, "isochoric_heat_capacity_MJ_per_m3_K": 2.81, "heat_carriers": {"median_free_path_nm": 7.5, "median_speed_km_per_s": 2.3, "median_lifetime_ps": 3.2, "percent_of_heat_capacity_that_carries_half_the_heat": 0.75}, "frequency_below_which_heat_is_carried_cm-1": {"50%": 47, "90%": 395}, "percent_of_heat_by_frequency_cm-1": {"0 to 100": 76, "100 to 200": 9, "200 to 300": 3, "300 to 400": 2, "400 to 500": 3, "500 to 600": 1, "600 to 700": 3, "over 700": 3}, "percent_of_heat_by_branch": {"1": 27, "2": 29, "3": 16, "4": 2, "5": 2, "6": 1, "7 to 63": 24}, "modes_that_carry_the_most_heat": [{"branch": 3, "at": "q = (1/9, 0, 0)", "equivalent_wavevectors": 2, "frequency_cm-1": 36, "speed_km_per_s": 4.4, "lifetime_ps": 6.8, "percent_of_heat": 2.6}, {"branch": 2, "at": "q = (1/9, 0, 0)", "equivalent_wavevectors": 2, "frequency_cm-1": 22, "speed_km_per_s": 3.0, "lifetime_ps": 13, "percent_of_heat": 2.4}, {"branch": 2, "at": "q = (0, 1/7, 0)", "equivalent_wavevectors": 2, "frequency_cm-1": 19, "speed_km_per_s": 2.7, "lifetime_ps": 18, "percent_of_heat": 2.3}, {"branch": 3, "at": "q = (0, 0, 1/5)", "equivalent_wavevectors": 2, "frequency_cm-1": 37, "speed_km_per_s": 3.7, "lifetime_ps": 6.4, "percent_of_heat": 1.8}, {"branch": 2, "at": "q = (1/9, 1/7, 1/5)", "equivalent_wavevectors": 2, "frequency_cm-1": 27, "speed_km_per_s": 2.7, "lifetime_ps": 12, "percent_of_heat": 1.7}, {"branch": 2, "at": "q = (1/9, 0, 1/5)", "equivalent_wavevectors": 2, "frequency_cm-1": 25, "speed_km_per_s": 2.3, "lifetime_ps": 15, "percent_of_heat": 1.6}, {"branch": 3, "at": "q = (0, 1/7, 0)", "equivalent_wavevectors": 2, "frequency_cm-1": 31, "speed_km_per_s": 4.3, "lifetime_ps": 4.8, "percent_of_heat": 1.6}, {"branch": 1, "at": "q = (1/9, 1/7, 1/5)", "equivalent_wavevectors": 2, "frequency_cm-1": 23, "speed_km_per_s": 2.8, "lifetime_ps": 9.5, "percent_of_heat": 1.6}], "heat_capacity_weighted_anharmonic_linewidth_percent_of_frequency": 5.9, "that_linewidth_without_four_phonon_scattering_percent": 3.5, "cubic_forces_at_classical_thermal_displacements_percent_of_harmonic": 19, "four_phonon_percent_of_heat_carrying_phonons_scattering": 25, "tunnelling_percent_of_conductivity": 34}, "structure": {"cell": {"a": 5.139, "b": 7.79, "c": 8.068, "alpha": 62.44, "beta": 74.02, "gamma": 85.17}, "sites": [["Er", "2i", 0.0657, 0.2506, 0.5212], ["Cu", "1a", 0, 0, 0], ["Te", "2i", 0.4931, 0.726, 0.1545], ["S", "2i", 0.2581, 0.7466, 0.749], ["O", "2i", 0.1431, 0.7424, 0.9377], ["O", "2i", 0.1481, 0.5843, 0.7364], ["O", "2i", 0.176, 0.9226, 0.5923], ["O", "2i", 0.2517, 0.9275, 0.1588], ["O", "2i", 0.2507, 0.5581, 0.3902], ["O", "2i", 0.2709, 0.1874, 0.7534], ["O", "2i", 0.4446, 0.2603, 0.289]], "relaxed_in": "r²SCAN", "starting_structure": "a measured one from the Crystallography Open Database"}, "ground_state": {"method": "r²SCAN", "program": "our DFT code", "energy_above_hull_meV_per_atom": 0, "magnetic_order_without_4f_moments": "antiferromagnetic"}, "notes_on_the_results": {"notes": ["The direction of the lowest principal value lies 31° from b.", "The conductivity would be 30% higher without four-phonon scattering, and unchanged in the relaxation-time approximation.", "Our own correction for the longest sound waves, which phono3py's mesh samples poorly, gives 10% of the conductivity.", "The grains' walls are taken to scatter every phonon. The conductivity in grains includes 0.44 W/(m K) of tunnelling, which was calculated again with the walls' scattering added to the modes' widths. The values by axis within one grain include tunnelling.", "Tunnelling isn't calculated again for the mean values without four-phonon scattering and with one isotope of each element, but is held at 0.44 W/(m K).", "By the fitted force constants, the lowest optical mode at Γ is 77 cm⁻¹, with 44% of its kinetic energy on O (20% on O2 and 11% on O7), 38% on Er and 12% on Te; and the lowest mode of the waves that double the cell, at q = (0, 1/2, 1/2), is 39 cm⁻¹, with 43% of its kinetic energy on Te, 27% on Er and 19% on O. Under 40 cm⁻¹ the fit can be off by tens of cm⁻¹, and can hide a weak instability. A mode can be low because its atoms are heavy, so these shares needn't show which atom is held most loosely.", "At 600 K its phonons are strongly damped. Heat then also shifts their frequencies, which is left out, and can change the value by a third or more.", "A separate calculation of its harmonic spectrum, by frozen waves, found no imaginary mode at its own wavevectors.", "The remaining notes are on the crystal's structure and ground state.", "Without a U, the gap in r²SCAN of a compound with moments on an open d shell can be several times too narrow."]}, "run_times": {"this_property": ["Drawing of randomly displaced supercells: 7 s on 4 vCPUs (AMD EPYC).", "Our DFT code, r²SCAN single point, 74 runs (spin-polarised): from 35 s (126 atoms, 4 k-points) to 5.8 min (210 atoms, 9 k-points) on 16 vCPUs, summing to 2.1 h.", "Our DFT code, PBEsol+U single point, 3 runs (42 atoms, spin-polarised): from 28 s (3×3×3 k-mesh) to 65 s (100 k-points) on 16 vCPUs (AMD EPYC), summing to 2.2 min.", "Our DFT code, PBEsol+U search for the lowest filling of the orbitals (42 atoms, 8 k-points, spin-polarised, light settings): 55 s on 4 vCPUs (AMD EPYC).", "Our DFT code, PBEsol+U relaxation (42 atoms, 3×3×3 k-mesh, spin-polarised, 10 steps): 5.5 min on 16 vCPUs (AMD EPYC).", "Our DFT code, PBEsol+U single point with band energies, 2 runs (42 atoms, 100 k-points, spin-polarised): 2.5 min (bands at 60 k-points) and 3.2 min (bands at 98 k-points) on 16 vCPUs (AMD EPYC).", "Our DFT code, PBEsol+U DFPT permittivity and Born charges with their ground state (42 atoms, 36 k-points, 4×4×4 k-mesh for the field's response in a reduced basis, spin-polarised): 9.7 min on 32 vCPUs (AMD EPYC).", "phono3py and FourPhonon, phonon Boltzmann transport with three-phonon scattering and randomly sampled four-phonon processes, after a fit of force constants to given forces (21 atoms, 315 three-phonon q-points): 17 min on 16 vCPUs (AMD EPYC).", "Together these used 47 vCPU-hours."]}}